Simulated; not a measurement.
{"formula": "Ba3BiFe2O8", "space_group": "P-3m1", "property": "electric field gradients and quadrupole couplings", "method": {"name": "r²SCAN+U (U = 2.5 eV on Fe)", "program": "dft", "known_error": "In our tests on 74 crystals, none a known magnet or with a U, 83 quadrupole couplings lay typically 10% from the measured ones, but small ones can be far off, and in four salts with nearly degenerate d orbitals Fe's Mössbauer splittings were mostly 1.6 to 3 times too large."}, "notes": ["The gradients are for atoms at rest. Vzz is the tensor's principal value of largest size. A coupling is the size of eQVzz/h, for the isotope's tabulated quadrupole moment Q (Stone, IAEA, INDC(NDS)-0833, 2021, and for Bi arXiv:2503.19488). A site's number counts its element's sites in the structure's order. The gradients are calculated with harder PAW data than usual, which can change the gradients at elements other than Bi by about a tenth.", "Spin–orbit coupling is left out, which can move the gradients at and beside Bi. In our tests it moved some heavy elements' by next to nothing, and Bi's in Bi₂Se₃ by over half.", "The gradients are those of the magnetic state, whose order, uneven filling of the orbitals or slight distortion can give a site a gradient or an asymmetry that the structure's symmetry forbids. Where it makes a site's atoms differ, the largest is given. An NQR line leaves out the hyperfine field of that order, which would split it.", "The remaining notes are on the crystal's structure and ground state.", "In our tests on oxides, the gap in r²SCAN with a U missed measured ones by 0.5 eV on average, and was about as often too wide as too narrow.", "r²SCAN+U can choose the wrong magnetic order, or give one to a crystal that really has none."], "values": {"sites": {"Ba1": {"Vzz_1e21_V_per_m2": -11.8, "asymmetry": 0.0, "isotope": "137Ba", "quadrupole_coupling_size_MHz": 67.2, "highest_NQR_line_MHz": 33.6}, "Ba2": {"Vzz_1e21_V_per_m2": -10.0, "asymmetry": 0.0, "isotope": "137Ba", "quadrupole_coupling_size_MHz": 57.3, "highest_NQR_line_MHz": 28.7}, "Bi": {"Vzz_1e21_V_per_m2": -2.22, "asymmetry": 0.0, "Vzz_axis": "along c", "isotope": "209Bi", "quadrupole_coupling_size_MHz": 22.6, "highest_NQR_line_MHz": 3.77}, "Fe": {"Vzz_1e21_V_per_m2": -9.26, "asymmetry": 0.0}, "O1": {"Vzz_1e21_V_per_m2": 0.71, "asymmetry": 0.0, "isotope": "17O", "quadrupole_coupling_size_MHz": 0.437, "highest_NQR_line_MHz": 0.131}, "O2": {"Vzz_1e21_V_per_m2": 7.75, "asymmetry": 0.05, "isotope": "17O", "quadrupole_coupling_size_MHz": 4.8, "highest_NQR_line_MHz": 1.44}}}, "structure": {"cell": {"a": 5.978, "c": 7.561}, "sites": [["Ba", "1a", 0, 0, 0], ["Ba", "2d", "1/3", "2/3", 0.3421], ["Bi", "1b", 0, 0, 0.5], ["Fe", "2d", "1/3", "2/3", 0.7898], ["O", "2d", "1/3", "2/3", 0.0252], ["O", "6i", 0.1686, 0.8314, 0.6829]], "relaxed_in": "r²SCAN+U (U = 2.5 eV on Fe)", "starting_structure": "a calculated one from the Alexandria database"}, "ground_state": {"method": "r²SCAN+U", "program": "dft", "energy_above_hull_meV_per_atom": 74, "magnetic_order": "antiferromagnetic"}, "notes_on_the_results": {"notes": ["By Löwdin's projections, Bi's p orbital along the axis of Vzz holds 0.54 electrons, and the two across it 0.55 each on average. These counts move charge from anions to cations, so they compare only between sites with like neighbours, and to about 0.03 electron. In our tests an imbalance of under 0.2 electron followed the gradient poorly."]}, "run_times": {"this_property": ["r²SCAN+U single point with electric field gradients (28 atoms, 144 k-points, spin-polarised, 800 eV cutoff): 33 s on 16 vCPUs (AMD EPYC).", "r²SCAN+U single point (28 atoms, 144 k-points, spin-polarised): 35 s on 16 vCPUs (AMD EPYC).", "Together these used 18 vCPU-minutes."]}}